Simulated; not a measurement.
{"formula": "BaCo2(PO4)2", "space_group": "R-3", "property": "band gap and magnetic moments under pressure", "method": {"name": "r²SCAN+U (U = 2.3 eV on Co), from cells of slightly less and more volume with the shape and atoms relaxed, at 0 K", "program": "dft", "known_error": "In our tests of r²SCAN on nine mostly stiff crystals without moments, the gap's dE/d ln V was on average 1.0 eV from the measured one and its dE/dP 7 meV per GPa, though a soft crystal's error per GPa can be many times that, and those tests say nothing of a magnet's slopes."}, "notes": ["The remaining notes are on the crystal's structure and ground state.", "In our tests on oxides, the gap in r²SCAN with a U missed measured ones by 0.5 eV on average, and was about as often too wide as too narrow.", "r²SCAN+U can choose the wrong magnetic order, or give one to a crystal that really has none."], "caution": "Some of these results are doubtful; see the notes after them.", "values": {"gap_slope_with_pressure_meV_per_GPa": -4.7, "gap_slope_with_log_volume_eV": 0.32, "least_direct_gap_slope_with_log_volume_eV": 0.19, "log_moment_slope_with_log_volume": 0.0, "hydrostatic_bulk_modulus_GPa": 67.9}, "structure": {"cell": {"a": 4.86, "c": 23.267}, "sites": [["Ba", "3a", 0, 0, 0], ["Co", "6c", 0, 0, 0.1703], ["P", "6c", 0, 0, 0.4256], ["O", "6c", 0, 0, 0.3605], ["O", "18f", 0.0116, 0.309, 0.5526]], "relaxed_in": "r²SCAN+U (U = 2.3 eV on Co)", "starting_structure": "a calculated one from the Materials Project"}, "ground_state": {"method": "r²SCAN+U", "program": "dft", "energy_above_hull_meV_per_atom": 0, "band_gap_eV": 2.86, "magnetic_order": "ferromagnetic", "kind_of_order_is_decided_in_this_method": false}, "notes_on_the_results": {"notes": ["With 2% less and more volume (steps of 0.02 in ln V), and the shape and atoms relaxed, in the same magnetic order, the pressure changes by +1.42 and −1.29 GPa, which is a bulk modulus of 67.9 GPa. Each 1% of volume changes a by 0.13% and c by 0.75%.", "The r²SCAN+U gap changes by −6 meV when squeezed and by +6 meV when stretched, so dE/d ln V is 0.32 eV and dE/dP is −4.7 meV per GPa.", "The least direct gap changes by −4 meV when squeezed and by +4 meV when stretched, so its dE/d ln V is 0.19 eV and its dE/dP is −2.8 meV per GPa.", "The integral of the spin density's size, which is 0.47 μB per atom, changes by 0.00% when squeezed and by 0.00% when stretched, so d ln m/d ln V is 0.00. The net moment doesn't change.", "A slope of under 1 eV in the volume is within the method's error, so even its sign is unsure.", "The remaining notes are on the crystal's structure and ground state.", "The crystal's relaxation began in space group P-1 with 13 atoms in the primitive cell, and ended within 0.03 Å of the higher symmetry of space group R-3.", "The magnetic order is undecided, since the lowest states are too close to rank with confidence."]}, "run_times": {"this_property": ["r²SCAN+U relaxation in a fixed cell, 5 runs (13 atoms, 256 k-points, spin-polarised): from 7 s (1 step) to 36 s (6 steps) on 16 vCPUs, summing to 1.9 min.", "r²SCAN+U single point with band energies, 3 runs (13 atoms, 256 k-points, bands at 36 k-points, spin-polarised): 11 to 21 s each on 16 vCPUs (Intel Xeon), summing to 53 s.", "Together these used 45 vCPU-minutes."]}}